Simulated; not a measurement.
{"formula": "BaCuZnGe2", "space_group": "I-4m2", "property": "electric field gradients and quadrupole couplings", "method": {"name": "r²SCAN", "program": "dft", "known_error": "In our tests on 74 crystals, 83 quadrupole couplings of various elements lay typically 10% from the measured ones, and within 25% four times in five, though small ones can be far off."}, "notes": ["The gradients are for atoms at rest. Vzz is the tensor's principal value of largest size. A coupling is the size of eQVzz/h, for the isotope's tabulated quadrupole moment Q (Stone, IAEA, INDC(NDS)-0833, 2021)."], "caution": "Some of these results are doubtful; see the notes after them.", "values": {"sites": {"Ba": {"Vzz_1e21_V_per_m2": 3.07, "asymmetry": 0.0, "isotope": "137Ba", "quadrupole_coupling_size_MHz": 17.5, "highest_NQR_line_MHz": 8.76}, "Cu": {"Vzz_1e21_V_per_m2": -0.99, "asymmetry": 0.0, "Vzz_axis": "along c", "isotope": "63Cu", "quadrupole_coupling_size_MHz": 5.26, "highest_NQR_line_MHz": 2.63}, "Zn": {"Vzz_1e21_V_per_m2": -1.7, "asymmetry": 0.0, "isotope": "67Zn", "quadrupole_coupling_size_MHz": 5.03, "highest_NQR_line_MHz": 1.51}, "Ge": {"Vzz_1e21_V_per_m2": 7.67, "asymmetry": 0.25, "isotope": "73Ge", "quadrupole_coupling_size_MHz": 36.4, "highest_NQR_line_MHz": 6.03}}}, "structure": {"cell": {"a": 4.428, "c": 10.558}, "sites": [["Ba", "2a", 0, 0, 0], ["Cu", "2c", 0, 0.5, 0.25], ["Zn", "2d", 0, 0.5, 0.75], ["Ge", "4e", 0, 0, 0.3743]], "relaxed_in": "r²SCAN", "starting_structure": "a calculated one from the Alexandria database"}, "ground_state": {"method": "r²SCAN", "program": "dft", "energy_above_hull_meV_per_atom": 29, "magnetic_order": "none"}, "notes_on_the_results": {"notes": ["By Löwdin's projections, Cu's d orbitals hold 9.73 electrons, and dxy + dx²−y² − (dxz + dyz)/2 − dz² is +0.02, with z along the axis of Vzz. These counts move charge from anions to cations, so they compare only between sites with like neighbours, and to about 0.03 electron. A positive imbalance makes Vzz more positive, but uneven p orbitals, which aren't counted, often outweigh it.", "At Ba, Zn and Ge, a coarser mesh of k-points may change the gradient by up to a quarter, or by 0.04 × 10²¹ V/m² where it is small."]}, "run_times": {"this_property": ["r²SCAN single point with electric field gradients, 2 runs (5 atoms): 29 s (1,944 k-points) and 66 s (4,000 k-points) on 4 vCPUs (AMD EPYC).", "r²SCAN single point (5 atoms, 864 k-points): 28 s on 4 vCPUs (AMD EPYC).", "Together these used 8.2 vCPU-minutes."]}}